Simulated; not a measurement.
{"formula": "MoSe4Cl", "space_group": "P-1", "property": "Bader charges", "method": {"name": "r²SCAN+rVV10, with Bader's analysis of the density", "program": "our DFT code", "known_error": "In our tests on over 100 crystals, our DFT code's and VASP's mean charges of an element differed by 0.01 e in the median, and by about 0.3 e at most, in perchlorates, where our DFT code's match a calculation with all the electrons."}, "notes": ["Sites are numbered by element in the order of the structure's list, and are given only where an element's atoms differ by 0.05 e or more.", "A Bader charge is not an oxidation state: in a salt it's usually smaller, and in an alloy it also counts how the atoms share the space.", "Our own script averages the atoms' charges, and gives any maximum of the density on a bond between two like atoms of a non-metal or metalloid to those atoms.", "The remaining notes are on the crystal's structure and ground state.", "The gap in r²SCAN+rVV10 is typically 20 to 30% too narrow, by our tests."], "values": {"mean_charges_e": {"Mo": 1.2, "Se": -0.16, "Cl": -0.57}, "charges_of_unlike_sites_e": {"Se1": -0.31, "Se2": -0.03, "Se3": -0.15, "Se4": -0.14}, "mean_basin_volumes_Å3": {"Mo": 13.0, "Se": 25.8, "Cl": 28.7}}, "structure": {"cell": {"a": 6.385, "b": 7.453, "c": 8.005, "alpha": 56.06, "beta": 66.56, "gamma": 76.22}, "sites": [["Mo", "2i", 0.2205, 0.0012, 0], ["Se", "2i", 0.0198, 0.6595, 0.1537], ["Se", "2i", 0.1303, 0.131, 0.6671], ["Se", "2i", 0.3933, 0.2042, 0.104], ["Se", "2i", 0.4567, 0.7113, 0.2457], ["Cl", "2i", 0.2566, 0.8087, 0.6084]], "relaxed_in": "r²SCAN+rVV10", "starting_structure": "a calculated one from the Open Quantum Materials Database"}, "ground_state": {"method": "r²SCAN+rVV10", "program": "our DFT code", "energy_above_hull_meV_per_atom": 18, "magnetic_order": "none"}, "run_times": {"this_property": ["Our DFT code, r²SCAN+rVV10 single point with Bader charges (12 atoms, 150 k-points): 14 s on 16 vCPUs (AMD EPYC)."]}}